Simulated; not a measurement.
{"formula": "Ba2GeTe2Se2", "space_group": "P2_1/m", "property": "surface energy and band edges", "of": {"face": "(1 0 -4)", "termination": "Ba0.5Te0.5 (out of Ba2GeTe2Se2), with half a plane of Ba2GeTe2Se2 at 2.30 Å, Ba1.5GeTe1.5Se2 (out of Ba2GeTe2Se2) at 4.63 Å and Ba2GeTe2Se2 at 6.95 Å beneath it as cut"}, "method": {"name": "r²SCAN+rVV10 on a slab, with HSE06 for the band edges that are marked so", "program": "dft", "known_error": "In our tests on ten faces, ionisation energies were on average 0.4 eV off in HSE06 and 0.8 in r²SCAN, and up to 1.1 and 1.7 too low (MgO), and seven faces' affinities 0.3 and 0.4 eV off on average, and up to 0.9 and 1.2; the surface energy is untested."}, "notes": ["The cut isn't flat, but goes round some atoms.", "The cut breaks 7.9 Ba–Se (3.35 to 3.39 Å) and 3.9 Ba–Te (3.57 Å) bonds per nm², for the two new faces together.", "The slab is bare and stoichiometric. A learned potential (PET-OMat) chose its cut and starting positions, from which r²SCAN+rVV10 relaxed it, with its middle held. A reconstruction may have been missed.", "The remaining notes are on the crystal's structure and ground state.", "Without spin–orbit coupling, a narrow gap in r²SCAN+rVV10 of a compound of Sb, Te, Hg or Tl can be too wide as well as too narrow.", "With spin–orbit coupling a gap in r²SCAN+rVV10 is usually too narrow, so it needn't be nearer the real one than the gap without."], "values": {"surface_energy_J_per_m2": 0.47, "ionisation_energy_eV": 3.55, "electron_affinity_eV": 2.44, "ionisation_energy_hse06_eV": 3.75, "electron_affinity_hse06_eV": 2.2, "gap_at_face_eV": 1.11, "tensile_surface_stress_averaged_over_directions_N_per_m": 0.2, "outer_atoms_move_out_from_slab_middle_A": {"Te": 0.06, "Ba": -0.32}}, "structure": {"cell": {"a": 7.429, "b": 7.211, "c": 9.296, "beta": 108.36}, "sites": [["Ba", "2e", 0.219, 0.25, 0.0546], ["Ba", "2e", 0.2292, 0.25, 0.5568], ["Ge", "2e", 0.7856, 0.25, 0.1989], ["Te", "2e", 0.6062, 0.25, 0.3955], ["Te", "2e", 0.6144, 0.25, 0.9112], ["Se", "4f", 0.0039, 0.0041, 0.7458]], "relaxed_in": "r²SCAN+rVV10", "starting_structure": "a calculated one from the Materials Project", "slab": {"atoms": 112, "thickness_A": 18.6, "surface_cell": {"a": 7.21, "b": 28.2, "gamma": 90.0}}}, "ground_state": {"method": "r²SCAN+rVV10", "program": "dft", "energy_above_hull_meV_per_atom": 0, "magnetic_order": "none"}, "notes_on_the_results": {"notes": ["The values leave out spin–orbit coupling, which takes the crystal's gap from 1.11 to 1.00 eV, and can move both band edges."]}, "run_times": {"this_property": ["The learned potential PET-OMat, first guess at the structure, which DFT may not use (14 atoms): 14 s on 4 vCPUs (AMD EPYC).", "The learned potential PET-OMat, screening and relaxations of candidate slabs, 3 runs (at most 128 atoms): from 35 s (1 face) to 4.1 min (13 faces) on 16 vCPUs (AMD EPYC), summing to 5.7 min.", "r²SCAN+rVV10 relaxation in a fixed cell, 2 runs (28 atoms, cell with vacuum): 17 s (6 k-points, 5 steps) and 25 s (9 k-points, 6 steps) on 16 vCPUs.", "r²SCAN+rVV10 single point, 4 runs: from 10 s (14 atoms, 3×3×3 k-mesh) to 42 s (28 atoms, 9 k-points, cell with vacuum) on 4 vCPUs (Intel Xeon), summing to 1.8 min.", "r²SCAN+rVV10 relaxation in a fixed cell, 4 runs (cell with vacuum): from 25 s (42 atoms, 6 k-points, 5 steps) to 4.2 min (70 atoms, 3 k-points, 4 steps) on 16 vCPUs, summing to 8.0 min.", "r²SCAN+rVV10 single point, 6 runs: from 8 s (14 atoms, 60 k-points) to 3.3 min (112 atoms, 4 k-points, cell with vacuum) on 16 vCPUs, summing to 6.3 min.", "r²SCAN+rVV10 single point, 2 runs (28 atoms, 4 k-points, cell with vacuum): 20 to 29 s each on 4 vCPUs (AMD EPYC).", "r²SCAN+rVV10 single point with band energies, 3 runs (cell with vacuum): from 44 s (42 atoms, 9 k-points, bands at 14 k-points) to 4.9 min (112 atoms, 4 k-points, bands at 10 k-points) on 16 vCPUs (AMD EPYC), summing to 6.4 min.", "r²SCAN+rVV10 single point with band energies, 2 runs (14 atoms, bands at 1 k-point): 13 s (3×3×3 k-mesh) and 16 s (36 k-points) on 4 vCPUs (AMD EPYC).", "HSE06 single point with band energies (14 atoms, 36 k-points, bands at 3 k-points): 37 s on 32 vCPUs (AMD EPYC).", "HSE06 single point, 3 runs (cell with vacuum): from 42 s (28 atoms, 4 k-points) to 18 min (70 atoms, 3 k-points) on 16 vCPUs, summing to 20 min.", "Together these used 13 vCPU-hours.", "These runs were for 3 cuts of its faces together."]}}